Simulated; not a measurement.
{"material": "amorphous SiO₂/largely crystalline HfO₂ with an oxide layer of 75% Ba and 25% Tb", "family": "dipole layers between amorphous silica and largely crystalline hafnia", "design": {"dopant": "Tb", "codopant": "Ba", "share": 75}, "added_cations_1e14_per_cm2": {"Ba": 5.44, "Tb": 1.81}, "method": "Learned potentials made this structure. NEP89 quenched the two films, and PET-MAD relaxed them, and then, with every mass set to 25 u, melted the middle of the stack at 5000 K, held it at 3200 K for 4.5 ps, cooled it to 1400 K in 9 ps and then to 100 K, and relaxed it. r²SCAN in our DFT code at 500 eV (PAW, Γ point, dipole correction) then relaxed it for up to 12 steps, towards 0.12 eV/Å. Atoms tagged 0 stayed where the potentials put them, and those tagged 2 moved as one body. The undoped stacks' and crystalline oxides' values were calculated beforehand in our DFT code, with the same PAW files. A threshold shift is the vacuum step of a blank, which is the same stack with a layer of HfO₂, less this stack's. The learned potential is poor for open 4f shells, so it melted Y in place of Tb, and only the DFT relaxation tells the two apart. There Tb is trivalent, with its 4f electrons held in the core, so their levels are left out of the gap.", "check_against_measurements": "This method missed its check: for six elements, differences between mean shifts were 0.32 V off, where 0.25 was allowed and predicting no change gives 0.44. That supports a large change's direction, and not its size. The other quantities are unchecked. No measured shift was compared for Ba. No measured shift was compared for Tb.", "limits": "There is no silicon channel, gate metal or fixed charge, and the layer was put at the interface by hand. The potentials have no explicit long-range electrostatics. PET-MAD's energies favour large dipoles more than r²SCAN's do, so it probably exaggerates differences between layers. The slab's free faces can set its gap. The melt's height is fixed by an assumed volume for each oxide, which the added thickness mostly repeats.", "note": "This is one small glass. Its step scatters from glass to glass by 0.6 to 1.2 V, depending on the layer, so only the mean of many is a prediction. A state's shares are as our DFT code divides it among the atoms, and another division would give other shares.", "caution": "Some of these results are doubtful; see the notes after them.", "zero_of_the_shifts": "The blank only adds HfO₂ to HfO₂, which should shift nothing, yet its vacuum step lies 0.26 ± 0.05 V from that of the stack with no layer, for an unknown cause. So the zero of these shifts is unsure by about that much, and those from the blank were mostly more negative than the measured ones.", "threshold_shift_of_all_cells_V": {"mean": -1.059, "standard_error": 0.084, "cells": 127, "mean_from_the_stack_with_no_layer": -0.798}, "r2SCAN": {"vacuum_step_hafnia_less_silica_eV": -0.846, "slab_gap_eV": 4.051, "highest_filled_state_shares": {"Si": 0.0, "O": 0.95, "Hf": 0.04, "Tb": 0.0, "Ba": 0.0}, "lowest_empty_state_shares": {"Si": 0.03, "O": 0.56, "Hf": 0.11, "Tb": 0.07, "Ba": 0.23}, "threshold_shift_V": -0.558, "largest_force_left_eV_per_angstrom": 0.637, "dopants": {"Ba": {"effective_coordination_number": 6.41, "oxygen_bond_angstrom": 2.775, "share_of_its_oxygens_on_Si": 0.25, "share_of_its_oxygens_on_Hf": 0.81}, "Tb": {"effective_coordination_number": 4.89, "oxygen_bond_angstrom": 2.254, "share_of_its_oxygens_on_Si": 0.67, "share_of_its_oxygens_on_Hf": 0.33}}, "Si_O_Si_bridges": 45, "oxygens_on_one_Si": 7, "O_O_bonds": 0}, "structure_from_the_learned_potentials": {"cell_angstrom": [10.5, 10.5, 29.0], "elements": "Si O Si O O Si Si O Si O O O O Si O Si O O O O Si O Si O O Si Si Si O O O O Si O O Si O O O Si O O O Si O Si O O O O O O O Si Si O O O O O O O Si Si Si O Si O O Si O O O Hf O O O Hf Hf O Hf O O O O O O O O O O Hf O O O Hf O O O Hf O O O O O Hf O O O Hf O Hf O Hf Hf O Hf O O O O O Hf Hf O Hf Hf O O O Hf O Hf Hf O O Hf O O O Hf O Hf Hf Tb Ba Ba O O O Ba Ba Tb Ba O O O O O Ba O", "tags": "00001100011011111111101000011110101011010100110101001100111000000000110012211121221212212221111111212211222122122122121112221111221221122122211111111111111111111", "positions_angstrom": [[4.75, 7.036, 8.419], [2.42, 5.132, 5.673], [0.911, 1.338, 5.938], [9.968, 1.146, 5.169], [7.85, 0.526, 11.945], [7.826, 4.818, 9.468], [4.015, 5.354, 6.05], [6.361, 6.863, 8.629], [9.177, 10.267, 5.602], [10.136, 8.165, 9.416], [5.294, 1.062, 11.672], [8.077, 5.046, 7.771], [2.864, 1.834, 11.055], [4.019, 0.754, 10.7], [6.273, 4.558, 9.862], [9.355, 9.396, 10.041], [0.417, 4.053, 9.939], [6.287, 7.483, 11.334], [7.808, 8.94, 9.87], [2.113, 8.7, 9.325], [1.665, 4.683, 9.177], [4.184, 5.686, 7.659], [3.033, 8.283, 10.604], [8.884, 2.545, 7.883], [4.571, 6.675, 5.262], [6.017, 2.934, 6.025], [1.333, 4.062, 6.266], [6.798, 1.557, 11.29], [2.502, 7.515, 11.869], [9.375, 4.177, 12.668], [3.559, 9.753, 11.119], [9.097, 10.41, 7.242], [10.095, 3.525, 11.263], [2.568, 8.235, 5.281], [4.48, 0.784, 9.146], [8.727, 3.839, 6.91], [9.955, 0.521, 13.738], [6.901, 1.43, 9.663], [7.56, 3.459, 5.821], [7.174, 7.437, 9.962], [10.188, 4.301, 6.273], [6.968, 2.837, 12.297], [1.618, 2.688, 5.432], [0.97, 7.788, 8.634], [1.394, 6.245, 8.853], [9.447, 0.586, 12.218], [4.386, 8.223, 7.358], [10.058, 1.901, 11.546], [6.209, 0.022, 7.277], [9.658, 0.408, 9.54], [0.701, 8.116, 7.1], [10.209, 9.089, 5.081], [8.643, 3.714, 10.344], [2.708, 3.407, 11.567], [6.171, 10.5, 5.647], [0.667, 1.459, 7.537], [8.306, 6.286, 10.099], [6.93, 5.382, 12.698], [4.124, 7.231, 9.894], [5.818, 1.536, 5.186], [7.659, 10.104, 5.072], [1.819, 3.884, 7.788], [4.148, 8.184, 5.736], [5.887, 1.155, 8.387], [1.2, 8.951, 5.795], [4.926, 4.071, 5.633], [9.696, 1.158, 8.127], [5.078, 9.391, 5.146], [1.232, 3.604, 12.218], [7.771, 4.062, 13.048], [1.77, 10.483, 5.807], [5.759, 2.565, 7.596], [3.126, 9.796, 15.601], [4.252, 2.457, 23.504], [0.251, 9.461, 21.916], [4.054, 6.786, 19.009], [1.122, 6.631, 17.704], [0.45, 9.332, 19.728], [6.917, 7.707, 22.401], [1.513, 0.655, 20.323], [4.254, 5.956, 23.503], [3.108, 0.708, 23.926], [9.284, 0.056, 19.213], [5.55, 7.705, 23.874], [5.535, 1.903, 17.737], [0.253, 5.959, 21.916], [5.502, 9.46, 21.918], [9.526, 7.929, 19.102], [0.298, 4.207, 23.871], [8.027, 2.457, 22.112], [8.03, 5.957, 22.111], [9.249, 1.453, 17.81], [1.648, 7.732, 20.273], [1.557, 9.588, 18.12], [1.548, 4.41, 20.33], [2.25, 5.996, 19.154], [0.218, 0.816, 16.303], [4.832, 3.973, 19.202], [8.358, 4.207, 23.924], [5.738, 5.834, 19.676], [5.499, 2.458, 21.917], [3.11, 7.708, 23.925], [8.122, 1.151, 16.164], [6.556, 6.741, 15.077], [0.248, 2.456, 21.913], [9.503, 2.456, 23.5], [3.107, 4.208, 23.928], [6.848, 7.625, 20.227], [5.549, 4.206, 23.873], [9.506, 9.456, 23.504], [0.225, 2.677, 18.358], [9.502, 5.956, 23.501], [0.301, 0.708, 23.873], [4.037, 3.237, 17.328], [1.666, 4.207, 22.4], [2.78, 9.458, 22.114], [8.961, 10.008, 15.34], [5.502, 5.957, 21.916], [6.65, 5.948, 17.947], [6.74, 0.581, 20.141], [8.044, 2.87, 18.461], [8.36, 0.709, 23.928], [4.254, 9.457, 23.502], [6.916, 0.707, 22.402], [3.024, 1.563, 18.389], [7.605, 9.175, 19.075], [9.931, 7.465, 17.03], [2.473, 4.257, 18.042], [2.777, 2.458, 22.115], [2.78, 5.956, 22.114], [1.718, 2.55, 19.535], [5.55, 0.709, 23.875], [1.666, 0.706, 22.399], [7.086, 5.198, 16.13], [10.262, 8.359, 15.229], [8.028, 9.458, 22.12], [1.668, 7.707, 22.4], [8.513, 9.025, 17.096], [8.359, 7.704, 23.927], [0.3, 7.708, 23.872], [6.916, 4.207, 22.4], [7.02, 4.324, 20.348], [2.159, 0.522, 16.764], [6.356, 2.493, 19.446], [5.062, 5.37, 11.342], [9.343, 5.076, 19.619], [1.638, 9.156, 13.563], [5.323, 4.182, 16.109], [9.043, 5.775, 16.617], [5.966, 9.24, 18.078], [4.127, 9.82, 19.737], [5.905, 1.651, 14.98], [7.365, 7.538, 13.281], [4.715, 7.854, 16.558], [3.936, 3.874, 12.476], [2.921, 4.42, 10.219], [7.454, 9.435, 14.246], [7.779, 3.804, 14.656], [2.903, 2.253, 15.864], [0.502, 3.158, 14.775], [9.875, 9.588, 11.602]]}, "structure_after_r2SCAN": {"cell_angstrom": [10.5, 10.5, 29.0], "elements": "Si O Si O O Si Si O Si O O O O Si O Si O O O O Si O Si O O Si Si Si O O O O Si O O Si O O O Si O O O Si O Si O O O O O O O Si Si O O O O O O O Si Si Si O Si O O Si O O O Hf O O O Hf Hf O Hf O O O O O O O O O O Hf O O O Hf O O O Hf O O O O O Hf O O O Hf O Hf O Hf Hf O Hf O O O O O Hf Hf O Hf Hf O O O Hf O Hf Hf O O Hf O O O Hf O Hf Hf Tb Ba Ba O O O Ba Ba Tb Ba O O O O O Ba O", "tags": "00001100011011111111101000011110101011010100110101001100111000000000110012211121221212212221111111212211222122122122121112221111221221122122211111111111111111111", "positions_angstrom": [[4.75, 7.036, 8.419], [2.42, 5.132, 5.673], [0.911, 1.338, 5.938], [9.968, 1.146, 5.169], [7.761, 0.432, 11.875], [7.824, 4.798, 9.48], [4.015, 5.354, 6.05], [6.361, 6.863, 8.629], [9.177, 10.267, 5.602], [10.109, 8.168, 9.364], [5.211, 1.131, 11.618], [8.077, 5.046, 7.771], [2.769, 1.816, 11.013], [3.953, 0.77, 10.637], [6.266, 4.515, 9.821], [9.315, 9.396, 9.974], [0.379, 3.933, 9.92], [6.23, 7.453, 11.291], [7.781, 8.922, 9.816], [2.099, 8.693, 9.332], [1.599, 4.652, 9.194], [4.184, 5.686, 7.659], [3.029, 8.293, 10.613], [8.884, 2.545, 7.883], [4.571, 6.675, 5.262], [6.017, 2.934, 6.025], [1.333, 4.062, 6.266], [6.752, 1.532, 11.269], [2.469, 7.558, 11.886], [9.287, 4.184, 12.711], [3.614, 9.748, 11.042], [9.097, 10.41, 7.242], [10.078, 3.5, 11.336], [2.568, 8.235, 5.281], [4.445, 0.829, 9.095], [8.727, 3.839, 6.91], [9.568, 0.147, 13.736], [6.893, 1.408, 9.65], [7.56, 3.459, 5.821], [7.156, 7.422, 9.971], [10.188, 4.301, 6.273], [6.934, 2.784, 12.291], [1.618, 2.688, 5.432], [0.97, 7.788, 8.634], [1.326, 6.224, 8.876], [9.346, 0.51, 12.203], [4.386, 8.223, 7.358], [9.99, 1.865, 11.676], [6.209, 0.022, 7.277], [9.632, 0.429, 9.539], [0.701, 8.116, 7.1], [10.209, 9.089, 5.081], [8.624, 3.706, 10.386], [2.616, 3.378, 11.567], [6.171, 10.5, 5.647], [0.667, 1.459, 7.537], [8.292, 6.273, 10.093], [6.828, 5.344, 12.614], [4.072, 7.195, 9.88], [5.818, 1.536, 5.186], [7.659, 10.104, 5.072], [1.819, 3.884, 7.788], [4.148, 8.184, 5.736], [5.887, 1.155, 8.387], [1.2, 8.951, 5.795], [4.926, 4.071, 5.633], [9.696, 1.158, 8.127], [5.078, 9.391, 5.146], [1.146, 3.653, 12.192], [7.674, 4.054, 13.031], [1.77, 10.483, 5.807], [5.759, 2.565, 7.596], [2.154, 9.824, 15.302], [3.413, 2.515, 23.154], [-0.587, 9.518, 21.566], [3.192, 6.983, 18.621], [0.266, 7.008, 17.185], [-0.392, 9.398, 19.369], [6.079, 7.765, 22.051], [0.635, 0.629, 20.037], [3.415, 6.014, 23.153], [2.27, 0.766, 23.576], [8.468, 0.223, 18.933], [4.712, 7.763, 23.524], [4.275, 1.736, 17.806], [-0.585, 6.017, 21.566], [4.663, 9.517, 21.567], [8.602, 8.018, 18.807], [-0.54, 4.265, 23.52], [7.189, 2.515, 21.762], [7.191, 6.015, 21.76], [8.205, 1.586, 17.473], [0.749, 7.766, 19.885], [0.737, 9.782, 17.81], [0.81, 4.502, 19.835], [1.412, 6.154, 18.598], [-0.755, 1.107, 16.178], [3.844, 4.163, 18.89], [7.519, 4.265, 23.574], [4.812, 5.972, 19.353], [4.66, 2.516, 21.567], [2.271, 7.766, 23.575], [7.079, 1.233, 15.798], [5.895, 6.52, 14.907], [-0.59, 2.514, 21.563], [8.664, 2.514, 23.15], [2.268, 4.266, 23.578], [6.01, 7.695, 19.92], [4.71, 4.264, 23.523], [8.667, 9.514, 23.154], [-0.952, 3.002, 18.133], [8.664, 6.014, 23.151], [-0.537, 0.766, 23.523], [3.146, 3.319, 17.073], [0.828, 4.265, 22.05], [1.941, 9.516, 21.764], [7.999, 10.155, 15.042], [4.663, 6.014, 21.566], [5.784, 6.025, 17.664], [5.948, 0.673, 19.85], [6.876, 3.019, 17.961], [7.521, 0.767, 23.578], [3.415, 9.515, 23.152], [6.078, 0.765, 22.052], [1.725, 1.935, 18.056], [6.786, 9.318, 18.895], [8.94, 7.524, 16.758], [1.706, 4.815, 17.091], [1.938, 2.516, 21.765], [1.942, 6.014, 21.764], [0.453, 2.547, 19.38], [4.711, 0.767, 23.525], [0.827, 0.764, 22.048], [6.374, 5.007, 16.029], [8.86, 8.051, 14.739], [7.19, 9.516, 21.77], [0.83, 7.765, 22.049], [7.792, 9.282, 16.837], [7.521, 7.762, 23.577], [-0.538, 7.766, 23.522], [6.077, 4.265, 22.049], [6.087, 4.414, 20.022], [1.205, 0.662, 16.37], [5.37, 2.586, 19.226], [5.013, 5.323, 11.288], [8.385, 5.266, 19.353], [0.841, 8.507, 13.531], [4.721, 3.882, 15.904], [8.298, 5.684, 16.667], [5.229, 9.333, 17.799], [3.286, 10.066, 19.292], [4.867, 1.719, 14.385], [7.075, 7.501, 13.395], [4.137, 8.007, 16.114], [3.888, 3.76, 12.469], [2.861, 4.417, 10.237], [6.44, 9.48, 14.109], [7.555, 3.888, 14.638], [2.129, 2.332, 15.551], [-0.102, 3.976, 15.386], [9.854, 9.569, 11.518]]}, "notes_on_the_results": {"known_limit": "Where our DFT code holds a lanthanide's 4f shell in the core, it uses pslibrary's PAW files with an added f projector. That projector was set by agreement with VASP, so a repeat in VASP isn't wholly independent. "}, "run_times": ["melt and quench of 2 cells with the learned potential PET-MAD, 64 runs (161 atoms): 2,252 to 5,806 s each on 4 vCPUs (AMD EPYC, Intel Xeon).", "r²SCAN relaxation in our DFT code, 127 runs (161 atoms): 147 to 1,047 s each on 16 vCPUs (AMD EPYC, Intel Xeon).", "HSE06 single point in our DFT code, 4 runs (161 atoms): 501 to 868 s each on 16 vCPUs (AMD EPYC, Intel Xeon)."]}